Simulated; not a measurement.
{"formula": "MgCdSn2As4", "space_group": "I-4", "property": "point defect", "of": {"defect": "Mg on Cd's site"}, "method": {"name": "HSE06 supercell at one k-point, with the atoms held where r²SCAN+rVV10 left them after a search in PBEsol, and corrected for its size", "program": "VASP 6.6.1, with our DFT code for the band gap and the permittivities, and pydefect 0.10.1 for the correction", "known_error": "This sort of defect wasn't checked systematically, but donors' levels deeper than 0.1 eV were 0.3 eV from measured ones on average, and anion vacancies' 0.5 eV."}, "notes": ["Charges from +2 to −2 were calculated, in a supercell of 48 atoms whose images lie 11.3 Å apart. There, at one mean-value k-point, away from Γ, VASP relaxed 17 defect structures with PBEsol, and then, with r²SCAN+rVV10, the best at each charge that the defect held. A relaxation stops, often at its first step in the second functional, once it is predicted to gain under 4 meV more in the first or 8 meV in the second, and that gain is counted. One that runs out of steps may have up to 50 meV left. The size correction (after Kumagai and Oba) uses a static permittivity of 13.8 to 14.3 by axis.", "An electron that might trap itself beside it wasn't sought. Only the nearest neighbours are listed, so longer bonds may be left out."], "caution": "The crystal's structure or ground state is in some doubt; see the notes after the results.", "structure": {"cell": {"a": 6.094, "c": 11.909}, "sites": [["Mg", "2a", 0, 0, 0], ["Cd", "2c", 0, 0.5, 0.25], ["Sn", "2b", 0, 0, 0.5], ["Sn", "2d", 0, 0.5, 0.75], ["As", "8g", 0.2469, 0.2521, 0.8765]], "relaxed_in": "r²SCAN+rVV10", "starting_structure": "a calculated one from the Open Quantum Materials Database"}, "values": {"host_band_gap_eV": 0.84, "stable_charges": [0], "transition_levels": []}, "ground_state": {"method": "r²SCAN+rVV10", "program": "our DFT code", "energy_above_hull_meV_per_atom": 0, "magnetic_order": "none"}, "notes_on_the_results": {"notes": ["VASP then ran HSE06 on one of the defect's structures and on the perfect cell, with the atoms held. Those are the states that were stable in r²SCAN or might become so, and the hybrid hasn't tested any other charge. The valence-band top is the perfect cell's highest level, moved by r²SCAN's step from its k-point to the true top, and the gap of 0.8 eV is HSE06's by our DFT code. These values leave out spin–orbit coupling, which narrows the ground state's gap by 0.08 eV.", "The defect is neutral at every Fermi level, with no level found in the gap. No positive state was found to be stable in the gap. No negative state was found to be stable in the gap.", "Counting from the valence-band top, the study from r²SCAN+rVV10's energies, in the same gap, has no level in the gap.", "At a charge of 0, it has 4 As at 2.63 Å, where Cd had 4 As at 2.65 Å.", "The remaining notes are on the crystal's structure and ground state.", "At its size, the gap in r²SCAN+rVV10 is typically 20 to 40% too narrow, by our tests, and can be under half the real one."]}, "run_times": {"this_property": ["Our DFT code, r²SCAN single point, 2 runs (8 atoms): 11 s (4×4×4 k-mesh) and 19 s (200 k-points) on 4 vCPUs (AMD EPYC).", "Our DFT code, r²SCAN single point with band energies, 3 runs (8 atoms, 5×5×5 k-mesh): from 12 s (bands at 3 k-points) to 30 s (bands at 97 k-points) on 4 vCPUs (AMD EPYC), summing to 56 s.", "Our DFT code, HSE06 single point (8 atoms, 75 k-points): 43 s on 16 vCPUs (AMD EPYC).", "Our DFT code, r²SCAN DFPT Γ-point phonons, permittivity and Born charges with their ground state (8 atoms, 200 k-points, further k-points of its own for the field's response): 2.8 min on 16 vCPUs (AMD EPYC).", "pydefect, finite-size charge corrections, 14 runs: 2 s each on 4 vCPUs, summing to 28 s.", "Its runs, timed or not, include those on the perfect crystal, and the semilocal search for the defect's structures."]}}